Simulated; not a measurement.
{"formula": "V3Au2", "space_group": "I4/mmm", "property": "magnetic ordering temperature, exchange couplings and magnons", "method": {"name": "r²SCAN linear response, with a classical Monte Carlo", "program": "The DFT code and UppASD 6.0.2"}, "notes": ["The spins are turned slightly, with all the electrons free to relax, and the energy is mapped on E = −Σ J e·e over pairs of unit vectors, so a positive J favours parallel spins.", "The Curie–Weiss temperature is much rougher than an ordering temperature, and can have the wrong sign where couplings compete.", "A coupling's neighbours are the number of such pairs that an atom of its first site has, on average.", "An element's sites are numbered as they come in the structure.", "The values leave out spin–orbit coupling.", "The remaining notes are on the crystal's structure and ground state.", "r²SCAN can give a metal moments that are too large, or that the real one lacks, and can choose the wrong order."], "caution": "Some of these results are doubtful; see the notes after them.", "values": {"neel_temperature_K": 549, "mean_field_temperature_K": 980, "curie_weiss_temperature_K": 182, "model_keeps_the_order": true, "magnon_bandwidth_meV": 503, "fastest_magnon_speed_km_per_s": 67, "mean_spins_by_hirshfeld_partitioning_μB": {"V2": 1.51}, "chief_couplings": [{"pair": "V2–V2", "distance_Å": 2.74, "neighbours": 1, "spins": "opposed", "J_meV": -49.1}, {"pair": "V2–V2", "distance_Å": 3.11, "neighbours": 4, "spins": "opposed", "J_meV": -0.8}, {"pair": "V2–V2", "distance_Å": 4.15, "neighbours": 4, "spins": "parallel", "J_meV": 37.5}, {"pair": "V2–V2", "distance_Å": 4.4, "neighbours": 2, "spins": "parallel", "J_meV": 16.7}, {"pair": "V2–V2", "distance_Å": 4.4, "neighbours": 2, "spins": "parallel", "J_meV": 12.2}, {"pair": "V2–V2", "distance_Å": 5.55, "neighbours": 2, "spins": "parallel", "J_meV": -3.9}, {"pair": "V2–V2", "distance_Å": 5.55, "neighbours": 2, "spins": "opposed", "J_meV": -2.0}, {"pair": "V2–V2", "distance_Å": 6.23, "neighbours": 4, "spins": "parallel", "J_meV": -6.2}, {"pair": "V2–V2", "distance_Å": 6.96, "neighbours": 8, "spins": "opposed", "J_meV": -4.8}, {"pair": "V2–V2", "distance_Å": 7.08, "neighbours": 8, "spins": "half opposed", "J_meV": -2.4}, {"pair": "V2–V2", "distance_Å": 7.48, "neighbours": 8, "spins": "parallel", "J_meV": -3.4}]}, "structure": {"cell": {"a": 3.114, "c": 15.664}, "sites": [["V", "2a", 0, 0, 0], ["V", "4e", 0, 0, 0.4126], ["Au", "4e", 0, 0, 0.1897]], "relaxed_in": "r²SCAN", "starting_structure": "a calculated one from the Open Quantum Materials Database"}, "ground_state": {"method": "r²SCAN", "program": "dft", "energy_above_hull_meV_per_atom": 16, "magnetic_order": "antiferromagnetic"}, "notes_on_the_results": {"notes": ["In this calculation it is a metal. The spins of V2 are given the atoms' own moments, by Hirshfeld's partitioning, since the DFT code's figure for the moment that turns with each is much smaller, or of the other sign. The magnons depend on that choice, and are rough.", "All of one atom's couplings add up to: V2 +247 meV. In such a sum each counts as positive where it favours this order. The model fades them out between 12 and 24 Å, and each sum is of the faded ones, though the chief couplings are given whole. Pairs that the crystal's symmetry relates have different couplings in this order, which no Heisenberg model on a rigid lattice would give. The couplings are therefore averaged, and then add up to: V2 +253 meV. In the model, parallel spins lie 103 meV per spin above this order, with the structure held.", "In the model this order is stable against every small turn, so no spiral, canting or other order lies lower. That is for the averaged couplings. With those that were calculated, a small turn lowers this order's energy. But the DFT code, with all the couplings that its k-mesh gives and none faded out, warned that the order is unstable. So it is doubtful that the order holds, though the model keeps it.", "In one direction its order has next to no stiffness, since its layers or chains are hardly coupled or since couplings cancel, and a lone layer or chain of such spins never quite orders. So the Monte Carlo's figure is only an estimate: the temperature at which the order spreads across the finite sample that was simulated, or across one of its layers. Whether and where the real crystal orders would depend on its anisotropy and on quantum fluctuations, which are left out. Couplings that oppose this order cancel 33% of those that favour it. The Monte Carlo's figure is sensitive to errors in that share.", "The magnons are from linear spin-wave theory without anisotropy. The long waves' speed in the slowest direction couldn't be settled. The higher magnons would be broadened by the electrons' spin flips.", "The response is on a k-mesh of 792 points, with a smearing of 0.1 eV.", "A metal's distant couplings converge slowly. In our test on 142 metals of up to 16 atoms, by the force theorem, a k-mesh 1.5 times as fine, with the couplings faded out by 36 Å, changed the mean-field temperature by a median 1%. It changed those stiffnesses and magnon speeds that we would give as values by a median 3%, and one in ten by over 14%, and it reversed the order's stability against small turns in 9 of the metals."]}, "run_times": {"this_property": ["r²SCAN single point (10 atoms, 100 k-points, spin-polarised, light settings): 9 s on 4 vCPUs (AMD EPYC).", "r²SCAN single point with exchange couplings (10 atoms, 792 k-points, spin-polarised): 17 min on 16 vCPUs (Intel Xeon).", "UppASD, classical Heisenberg Monte Carlo temperature scan with the model's ground state and spin waves (4 spins and 3,018 couplings per cell, supercells of some thousands of spins): 8.1 min on 4 vCPUs (Intel Xeon).", "Together these used 5.1 vCPU-hours."]}}